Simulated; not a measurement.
{"formula": "Zr2AgIn2", "space_group": "C2/m", "property": "plasma frequency and Fermi velocity", "method": {"name": "r²SCAN", "program": "The DFT code and BoltzTraP2 26.3.1", "known_error": "In our tests on 28 metals, its plasma frequencies missed the measured ones by 13% in the median and were mostly too high, most of all in the magnets Fe and FeSn, at 1.7 and 2.6 times the measured."}, "notes": ["BoltzTraP2 interpolated the bands from 2184 irreducible k-points. The sums over the Fermi surface are at 300 K, without spin–orbit coupling. The plasma frequency is Drude's, unscreened. All electrons are taken to have one mean free path λ, which isn't calculated. Correlations that make electrons heavier are left out."], "structure": {"cell": {"a": 12.318, "b": 3.276, "c": 10.6, "beta": 96.2}, "sites": [["Zr", "4i", 0.048, 0, 0.1487], ["Zr", "4i", 0.1552, 0, 0.4316], ["Ag", "4i", 0.2489, 0, 0.7629], ["In", "4i", 0.3483, 0, 0.0524], ["In", "4i", 0.4331, 0, 0.3546]], "relaxed_in": "r²SCAN", "starting_structure": "a calculated one from the Alexandria database"}, "values": {"plasma_frequency_eV": 2.75, "rms_fermi_velocity_1e5_m_per_s": 3.26, "resistivity_times_mean_free_path_1e-16_ohm_m2": 22.9, "lowest_plasma_frequency_eV": 2.42, "highest_plasma_frequency_eV": 3.03, "resistivity_times_mean_free_path_along_best_axis_1e-16_ohm_m2": 18.8, "resistivity_times_mean_free_path_along_worst_axis_1e-16_ohm_m2": 28.2}, "ground_state": {"method": "r²SCAN", "program": "dft", "energy_above_hull_meV_per_atom": 123, "magnetic_order": "none"}, "notes_on_the_results": {"notes": ["The plasma frequency is 3.03 eV along b, 2.78 at 19° from [101] and 2.42 at 11° from [10−1], with a root mean square of 2.75. On their own k-mesh, these sums have 0.58 states per eV and atom at the Fermi level.", "The resistivity times λ is 18.8 × 10⁻¹⁶ Ω m² along b, 23.5 at 8° from [101] and 28.2 along [10−1], with a harmonic mean of 22.9."]}, "run_times": {"this_property": ["r²SCAN single point with band energies, 8 runs (10 atoms, 225 k-points): from 14 s (bands at 313 k-points) to 45 s (bands at 320 k-points) on 16 vCPUs, summing to 3.1 min.", "BoltzTraP2, band interpolation and Boltzmann transport, 4 runs (10 atoms, 6 bands): from 2 s (112 irreducible k-points) to 20 s (2,184 irreducible k-points) on 4 vCPUs (Intel Xeon), summing to 29 s.", "Together these used 52 vCPU-minutes."]}}